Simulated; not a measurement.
{"formula": "SrPb3I2Br6", "space_group": "C2/m", "property": "orbital make-up of the electronic states", "method": {"name": "r²SCAN+rVV10, with Löwdin's projections of the states", "program": "our DFT code", "known_error": "In our tests on 61 crystals, our DFT code and VASP agreed within 0.05 eV on a centre and 1 point on a share nine times in ten, but another choice of orbitals often changes a share by 10 to 60% of itself, and typically moves a centre by 0.1 eV, or by 0.3 for an early metal's d and 0.7 for a metal's p."}, "notes": ["Our DFT code projects the states on free atoms' orbitals, made orthogonal by Löwdin's method, and our own script averages over energy, so counts and shares are approximate.", "A shell's centre is the mean energy of the middle 80% of its filled states, over all its element's atoms, and its marks are the means around their 10% and 90% points. Its count includes its share of the bonds, so a formally empty shell has one too.", "Energies are from the valence-band top, and states are counted down to −17 eV. A shell may have gaps between its marks, so its centre is a mean and needn't be a level. Weight in a distant band can pull a mark far out, and the centre too.", "The shares of the highest filled and the lowest empty state are means over any states that are degenerate with them. Those within 0.3 eV can differ, since a flatter band nearby can outweigh that state.", "The rest of the states lies in shells that aren't named, such as most elements' outer s, or in no orbital, as between the atoms. Most metals' empty p shells aren't projected on, so their neighbours' counts and shares take in part of that weight.", "The empty d shell of Sr is projected on for the shares, and not for the counts.", "The d shell of Sr is wide enough to take in part of the neighbours' states, so its weight in the filled states can be too high.", "These states are calculated without spin–orbit coupling, which would split Br 4p, I 5p and Pb 6p.", "The remaining notes are on the crystal's structure and ground state.", "Without spin–orbit coupling, the gap in r²SCAN+rVV10 of a halide of Tl or Pb is typically about 10% too narrow.", "With spin–orbit coupling a gap in r²SCAN+rVV10 is usually too narrow, so it needn't be nearer the real one than the gap without."], "values": {"filled_shells": {"Pb 6s": {"electrons_per_atom": 2.0, "centre_eV": -6.68, "lower_mark_eV": -8.2, "upper_mark_eV": -0.8}, "Pb 6p": {"electrons_per_atom": 1.4, "centre_eV": null, "lower_mark_eV": null, "upper_mark_eV": -1.6}, "I 5p": {"electrons_per_atom": 5.3, "centre_eV": -1.21, "lower_mark_eV": -3.0, "upper_mark_eV": -0.3}, "Br 4p": {"electrons_per_atom": 5.5, "centre_eV": -1.84, "lower_mark_eV": -3.0, "upper_mark_eV": -0.9}}, "shares_within_0.3_eV_of_the_valence_band_top_percent": {"I 5p": 53, "Br 4p": 27, "Pb 6s": 17, "Pb 6p": 1, "Sr 4d": 1, "the rest": 1}, "shares_within_0.3_eV_of_the_conduction_band_bottom_percent": {"Pb 6p": 78, "Br 4p": 5, "I 5p": 3, "Sr 4d": 1, "the rest": 13}, "shares_of_the_highest_filled_state_percent": {"I 5p": 52, "Br 4p": 26, "Pb 6s": 20, "Sr 4d": 2, "the rest": 1}, "shares_of_the_lowest_empty_state_percent": {"Pb 6p": 82, "I 5p": 3, "Br 4p": 2, "the rest": 13}}, "structure": {"cell": {"a": 15.73, "b": 8.742, "c": 6.747, "beta": 94.06}, "sites": [["Sr", "2a", 0, 0, 0], ["Pb", "2d", 0, 0.5, 0.5], ["Pb", "4e", 0.25, 0.25, 0], ["I", "4i", 0.326, 0, 0.7157], ["Br", "4i", 0.1707, 0, 0.2373], ["Br", "8j", 0.0819, 0.2429, 0.7487]], "relaxed_in": "r²SCAN+rVV10", "starting_structure": "a calculated one from the Alexandria database"}, "ground_state": {"method": "r²SCAN+rVV10", "program": "our DFT code", "energy_above_hull_meV_per_atom": 57, "magnetic_order": "none"}, "notes_on_the_results": {"notes": ["Part of Pb 6p lies far down, among the s bands, which pull its lower mark down to −13.1 eV, and can pull its centre too, which comes out at −3.60 eV, so neither is given as a value."]}, "run_times": {"this_property": ["Our DFT code, r²SCAN+rVV10 single point with density of states, 2 runs (12 atoms, 4×4×4 k-mesh, 576-point k-mesh for the density of states): 69 to 74 s each on 16 vCPUs (Intel Xeon).", "Of these, the runs added for the analysis of the shells (methods run: r²SCAN+rVV10) used 20 vCPU-minutes.", "Of these, the runs added for the analysis of the band edges (methods run: r²SCAN+rVV10) used 18 vCPU-minutes.", "A calculation may also rest on runs that weren't added for it."]}}